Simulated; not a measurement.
{"formula": "Hf6FeSn2", "space_group": "P-62m", "property": "electric field gradients and quadrupole couplings", "method": {"name": "r²SCAN", "program": "dft", "known_error": "In our tests on 74 crystals, none a known magnet or with a U, 83 quadrupole couplings lay typically 10% from the measured ones, but small ones can be far off, and in four salts with nearly degenerate d orbitals Fe's Mössbauer splittings were mostly 1.6 to 3 times too large."}, "notes": ["The gradients are for atoms at rest. Vzz is the tensor's principal value of largest size. A coupling is the size of eQVzz/h, for the isotope's tabulated quadrupole moment Q (Stone, IAEA, INDC(NDS)-0833, 2021). A site's number counts its element's sites in the structure's order.", "Spin–orbit coupling is left out, which can move the gradients at and beside Hf and Sn. In our tests it moved some heavy elements' by next to nothing, and Bi's in Bi₂Se₃ by over half.", "The gradients are those of the magnetic state, whose order, uneven filling of the orbitals or slight distortion can give a site a gradient or an asymmetry that the structure's symmetry forbids. Where it makes a site's atoms differ, the largest is given. An NQR line leaves out the hyperfine field of that order, which would split it.", "The remaining notes are on the crystal's structure and ground state.", "r²SCAN can give a metal moments that are too large, or that the real one lacks, and can choose the wrong order."], "caution": "Some of these results are doubtful; see the notes after them.", "structure": {"cell": {"a": 7.934, "c": 3.411}, "sites": [["Hf", "3f", 0.3869, 0, 0], ["Hf", "3g", 0.757, 0, 0.5], ["Fe", "1a", 0, 0, 0], ["Sn", "2d", "1/3", "2/3", 0.5]], "relaxed_in": "r²SCAN", "starting_structure": "a calculated one from the Open Quantum Materials Database"}, "values": {"sites": {"Hf1": {"Vzz_1e21_V_per_m2": 18.5, "asymmetry": 0.41, "Vzz_axis": "at right angles to c", "isotope": "177Hf", "quadrupole_coupling_size_MHz": 1510, "highest_NQR_line_MHz": 318}, "Hf2": {"Vzz_1e21_V_per_m2": -13.8, "asymmetry": 0.1, "Vzz_axis": "along c", "isotope": "177Hf", "quadrupole_coupling_size_MHz": 1123, "highest_NQR_line_MHz": 240}, "Fe": {"Vzz_1e21_V_per_m2": 7.73, "asymmetry": 0.0}, "Sn": {"Vzz_1e21_V_per_m2": 16.1, "asymmetry": 0.0}}}, "ground_state": {"method": "r²SCAN", "program": "dft", "energy_above_hull_meV_per_atom": 0, "magnetic_order": "ferromagnetic", "kind_of_order_is_decided_in_this_method": false}, "notes_on_the_results": {"notes": ["At Fe and Sn, a coarser mesh of k-points may change the gradient by up to a quarter, or by 0.04 × 10²¹ V/m² where it is small.", "The remaining notes are on the crystal's structure and ground state.", "The magnetic order is undecided, since the lowest states are too close to rank with confidence."]}, "run_times": {"this_property": ["r²SCAN single point with electric field gradients, 2 runs (9 atoms, spin-polarised): 2.5 min (1,216 k-points) and 3.8 min (2,904 k-points) on 16 vCPUs (AMD EPYC)."]}}